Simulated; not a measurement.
{"formula": "VSiO3", "space_group": "C2/c", "property": "lattice thermal conductivity", "of": {"temperature_K": 600}, "method": {"name": "the phonons' Boltzmann equation with three-phonon, four-phonon and isotope scattering but none by spins, and wave-like tunnelling between branches, on forces from r²SCAN+U", "program": "The DFT code, phono3py 4.13 and FourPhonon 1.3, with our own scripts for the force constants", "known_error": "In our test of r²SCAN near 300 K on 44 crystals that are bonded in three dimensions, it lay typically 13% above single crystals' measured values and 50% above polycrystals', and one in ten was off by a factor of 2. None of those was a metal or a magnet, or held hydrogen."}, "notes": ["The crystal is taken as perfectly ordered, and any mixing of its elements on one kind of site, as in a solid solution, would usually lower the conductivity, and greatly if their masses differ widely.", "The conductivity is a mean over directions, for the perfect lattice as it is at 0 K, whether or not that survives to this temperature.", "The force constants were fitted to the forces in 70 randomly displaced supercells, with Born charges found by perturbation theory with PBEsol+U, on the crystal as relaxed in that, with a U of 2.4 eV on V.", "The forces are those of the antiferromagnetic state that was calculated, at 0 K. Heat that the spins carry is left out, and so is their scattering of phonons. That scattering would lower the lattice's part, above all where the spins are disordered. In our test at 300 K, MnF₂, MnO and MnTe, and NiO and Fe₂O₃ with a U, came out at 0.7 to 1.4 times their measured conductivities, but Cr₂O₃ at 3.4 times.", "The strongest bonds set the cubic forces' share, which says little of a loosely held atom.", "The carriers' medians are weighted by the heat that each mode carries, and that of the free path needn't be the product of the other two. These medians follow whichever modes still carry the heat, so more scattering can raise them.", "Branches are counted from the lowest at each wavevector.", "The phonons' mesh has 350 wavevectors, and a listed mode's share of the heat is that of all its equivalent wavevectors together. The modes nearest Γ also stand for the longer waves that the mesh misses, so their shares, and those of the lowest frequencies, depend on the mesh.", "Tunnelling between branches is in the conductivity, and is left out of the shares of the heat and of the medians.", "The grains' walls are taken to scatter every phonon. The values by axis within one grain have the bulk crystal's tunnelling.", "An element's sites are numbered in the order in which the structure lists them.", "The heat capacity and the diffusivity too are the vibrations' alone.", "Wavevectors q are in the reciprocal axes of the conventional cell.", "The remaining notes are on the crystal's structure and ground state.", "In our tests on oxides, the gap in r²SCAN with a U missed measured ones by 0.5 eV on average, and was about as often too wide as too narrow.", "r²SCAN+U can choose the wrong magnetic order, or give one to a crystal that really has none."], "structure": {"cell": {"a": 9.578, "b": 8.985, "c": 4.973, "beta": 100.28}, "sites": [["V", "4e", 0, 0.0936, 0.25], ["V", "4e", 0, 0.7263, 0.25], ["Si", "8f", 0.2007, 0.4103, 0.2916], ["O", "8f", 0.1248, 0.2679, 0.1453], ["O", "8f", 0.1272, 0.0928, 0.6483], ["O", "8f", 0.1475, 0.4434, 0.5891]], "relaxed_in": "r²SCAN+U (U = 1 eV on V)", "starting_structure": "a calculated one from the Materials Project"}, "values": {"conductivity_W_per_m_K": 9.3, "conductivity_by_axis_W_per_m_K": {"a": 8.4, "b": 7.8, "c": 11}, "principal_conductivities_W_per_m_K": [7.8, 8.1, 12], "isotopically_pure_conductivity_W_per_m_K": 9.3, "conductivity_in_100_nm_grains_W_per_m_K": 6.5, "conductivity_by_axis_within_one_100_nm_grain_W_per_m_K": {"a": 5.9, "b": 5.2, "c": 8.2}, "frequency_below_which_heat_is_carried_in_100_nm_grains_cm-1": {"50%": 117, "90%": 299}, "percent_of_heat_by_the_lowest_three_branches_in_100_nm_grains": 66, "lattice_thermal_diffusivity_mm2_per_s": 2.7, "isochoric_heat_capacity_MJ_per_m3_K": 3.44, "heat_carriers": {"median_free_path_nm": 31, "median_speed_km_per_s": 4.1, "median_lifetime_ps": 6.7, "percent_of_heat_capacity_that_carries_half_the_heat": 0.82}, "frequency_below_which_heat_is_carried_cm-1": {"50%": 96, "90%": 248}, "percent_of_heat_by_frequency_cm-1": {"0 to 50": 14, "50 to 100": 40, "100 to 150": 22, "150 to 200": 8, "200 to 250": 5, "250 to 300": 3, "300 to 350": 2, "over 350": 5}, "percent_of_heat_by_branch": {"1": 33, "2": 22, "3": 21, "4": 4, "5": 2, "6": 1, "7 to 60": 17}, "modes_that_carry_the_most_heat": [{"branch": 3, "at": "q = (1/5, 0, 0)", "equivalent_wavevectors": 2, "frequency_cm-1": 58, "speed_km_per_s": 8.1, "lifetime_ps": 24, "percent_of_heat": 3.2}, {"branch": 1, "at": "q = (1/5, 1/5, 0)", "equivalent_wavevectors": 4, "frequency_cm-1": 41, "speed_km_per_s": 4.0, "lifetime_ps": 50, "percent_of_heat": 3.0}, {"branch": 3, "at": "q = (0, 0, 1/7)", "equivalent_wavevectors": 2, "frequency_cm-1": 82, "speed_km_per_s": 8.2, "lifetime_ps": 14, "percent_of_heat": 2.8}, {"branch": 1, "at": "q = (0, 1/5, 0)", "equivalent_wavevectors": 2, "frequency_cm-1": 30, "speed_km_per_s": 4.1, "lifetime_ps": 76, "percent_of_heat": 2.7}, {"branch": 3, "at": "q = (0, 1/5, 1/7)", "equivalent_wavevectors": 4, "frequency_cm-1": 96, "speed_km_per_s": 7.7, "lifetime_ps": 9.9, "percent_of_heat": 2.6}, {"branch": 1, "at": "q = (0, 0, 1/7)", "equivalent_wavevectors": 2, "frequency_cm-1": 41, "speed_km_per_s": 4.3, "lifetime_ps": 41, "percent_of_heat": 2.2}, {"branch": 1, "at": "q = (0, 1/5, 1/7)", "equivalent_wavevectors": 4, "frequency_cm-1": 53, "speed_km_per_s": 4.3, "lifetime_ps": 26, "percent_of_heat": 2.1}, {"branch": 3, "at": "q = (0, 1/5, 0)", "equivalent_wavevectors": 2, "frequency_cm-1": 55, "speed_km_per_s": 7.3, "lifetime_ps": 15, "percent_of_heat": 1.7}], "heat_capacity_weighted_anharmonic_linewidth_percent_of_frequency": 1.7, "cubic_forces_at_classical_thermal_displacements_percent_of_harmonic": 19, "four_phonon_percent_of_heat_carrying_phonons_scattering": 7, "tunnelling_percent_of_conductivity": 7}, "ground_state": {"method": "r²SCAN+U", "program": "dft", "energy_above_hull_meV_per_atom": 19, "magnetic_order": "antiferromagnetic"}, "notes_on_the_results": {"notes": ["The direction of the lowest principal value lies along b.", "The conductivity would be 7% higher without four-phonon scattering, and unchanged in the relaxation-time approximation.", "Our own correction for the longest sound waves, which phono3py's mesh samples poorly, gives 14% of the conductivity.", "Tunnelling isn't calculated again for the mean values without four-phonon scattering, with one isotope of each element and in grains, but is held at 0.63 W/(m K).", "By the fitted force constants, the lowest optical mode at Γ is 143 cm⁻¹, with 43% of its kinetic energy on V (23% on V2 and 20% on V1), 33% on O (12% on O2 and 11% on O1) and 24% on Si; and the lowest mode of the waves that double the cell, at q = (1/2, 1/2, 0), is 95 cm⁻¹, with 47% of its kinetic energy on V (27% on V1 and 20% on V2), 33% on O (15% on O2) and 20% on Si.", "A separate calculation of its harmonic spectrum, by frozen waves, found no imaginary mode at its own wavevectors."]}, "run_times": {"this_property": ["Drawing of randomly displaced supercells: 2 s on 4 vCPUs (AMD EPYC).", "r²SCAN+U single point, 74 runs (spin-polarised): from 13 s (60 atoms, 6 k-points) to 70 s (100 atoms, 2×2×2 k-mesh) on 16 vCPUs (AMD EPYC), summing to 39 min.", "PBEsol+U single point (20 atoms, 48 k-points, spin-polarised): 33 s on 4 vCPUs (AMD EPYC).", "PBEsol+U single point (20 atoms, 196 k-points, spin-polarised): 19 s on 16 vCPUs (AMD EPYC).", "PBEsol+U relaxation (20 atoms, 48 k-points, spin-polarised, 5 steps): 17 s on 16 vCPUs (AMD EPYC).", "PBEsol+U single point with band energies, 2 runs (20 atoms, 196 k-points, spin-polarised): 23 s (bands at 15 k-points) and 42 s (bands at 105 k-points) on 16 vCPUs (AMD EPYC).", "PBEsol+U DFPT permittivity and Born charges with their ground state (20 atoms, 75 k-points, 144-point k-mesh for the field's response in a reduced basis, spin-polarised): 5.8 min on 16 vCPUs (AMD EPYC).", "phono3py and FourPhonon, phonon Boltzmann transport with three-phonon scattering and randomly sampled four-phonon processes, after a fit of force constants to given forces (20 atoms, 350 three-phonon q-points): 6.3 min on 16 vCPUs (AMD EPYC).", "Together these used 14 vCPU-hours."]}}